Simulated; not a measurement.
{"formula": "MgGe(BO3)2", "space_group": "R-3", "property": "relaxed structure and formation energy", "method": {"name": "r²SCAN", "program": "dft", "known_error": "On oxides and halides in our tests, it missed measured formation enthalpies by 0.07 eV per atom and volumes by 1% on average. Its competing phases and elements may have used one too. Put on one zero, their energies agreed within 0.13 meV per atom in nine of ten, but about one magnetic run in fifty ended in another state."}, "notes": ["A learned potential took the relaxation's first steps, and DFT finished it. No distortion of lower symmetry was looked for, except any that an order of spins or orbitals brings, so the crystal may be unstable against one.", "The hull is built from a list of measured and predicted phases of these elements, in the same method. Most of those were relaxed by a learned potential and then loosely by DFT, which in a few left the potential's cell as it was.", "Our list of phases has no other structure of this formula, so none was compared.", "The gap in r²SCAN is typically 20 to 30% too narrow, by our tests."], "structure": {"cell": {"a": 4.573, "c": 14.405}, "sites": [["Mg", "3a", 0, 0, 0], ["Ge", "3b", 0, 0, 0.5], ["B", "6c", 0, 0, 0.2418], ["O", "18f", 0.0219, 0.3112, 0.2441]], "relaxed_in": "r²SCAN", "before_relaxation": {"source": "a calculated one, made by putting other elements into a structure from the Materials Project or the Crystallography Open Database and relaxing it with the learned potential PET-OMat", "space_group": "R-3", "cell": {"a": 4.622, "c": 14.63}, "sites": [["Mg", "3a", 0, 0, 0], ["Ge", "3b", 0, 0, 0.5], ["B", "6c", 0, 0, 0.2414], ["O", "18f", 0.0203, 0.3095, 0.2441]]}}, "values": {"formation_energy_eV_per_atom": -2.481, "energy_above_hull_meV_per_atom": 0, "cohesive_energy_eV_per_atom": 5.98, "band_gap_eV": 5.4, "gap_is_direct": false, "least_direct_gap_eV": 5.53, "density_g_per_cm3": 4.1, "volume_Å3_per_atom": 8.7, "magnetic_order": "none", "dimensions_of_bonding": 3, "is_polar": false, "nearest_neighbours_Å": {"B–O": 1.38, "Ge–O": 1.9, "Mg–O": 2.11}, "neighbours": {"Mg": "6 O at 2.11 Å [MgO₆ octahedron, angles 87 to 93°]", "Ge": "6 O at 1.90 Å [GeO₆ octahedron]", "B": "3 O at 1.38 Å", "O": "1 B at 1.38 Å, 1 Ge at 1.90 Å and 1 Mg at 2.11 Å"}, "shortest_distances_of_other_pairs_Å": {"Mg–Ge": 3.57}, "lowest_mixture_of_other_formulas": [{"formula": "MgB4O7", "space_group": "Pbca", "share_of_atoms": 0.4, "formation_energy_eV_per_atom": -2.694, "structure_is_from": "the Materials Project"}, {"formula": "GeO2", "space_group": "P4_2/mnm", "share_of_atoms": 0.3, "formation_energy_eV_per_atom": -1.818, "structure_is_from": "the Materials Project"}, {"formula": "Mg2B2O5", "space_group": "P2_1/c", "share_of_atoms": 0.3, "formation_energy_eV_per_atom": -2.85, "structure_is_from": "the Materials Project"}], "energy_above_that_mixture_meV_per_atom": -3}, "notes_on_the_results": {"notes": ["Through its 6 O, Mg shares corners with 6 Ge and 6 B. Through its 6 O, Ge shares corners with 6 Mg and 6 B. Through its 3 O, B shares corners with 3 Mg and 3 Ge.", "The formation energy is relative to hcp Mg, diamond Ge, α-rhombohedral B and O₂ molecules.", "The relaxed crystal is itself among the listed phases, one from Alexandria.", "No moments survive from a start with parallel spins.", "The band gap is indirect, from Γ to the zone-boundary point k = (0, 0, 1.5). The least direct gap lies at Γ. Here k is in the reciprocal axes of the conventional cell."]}, "run_times": {"relaxation_and_ground_state": ["The learned potential PET-MAD, first guess at the structure, which DFT may not use (10 atoms): 14 s on 4 vCPUs (AMD EPYC).", "r²SCAN single point, 2 runs (10 atoms): 5 s (448 k-points) and 8 s (100 k-points, spin-polarised) on 4 vCPUs (AMD EPYC).", "r²SCAN relaxation (10 atoms, 100 k-points, 5 steps): 12 s on 4 vCPUs (AMD EPYC 7R43).", "r²SCAN single point with band energies, 5 runs (10 atoms, 100 k-points): from 5 s (bands at 19 k-points) to 16 s (bands at 139 k-points) on 4 vCPUs (AMD EPYC), summing to 41 s.", "Together these used 5.3 vCPU-minutes."]}}